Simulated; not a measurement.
{"formula": "BaAgP", "space_group": "Cmcm", "property": "spin–orbit splittings at the band edges", "method": {"name": "r²SCAN with spin–orbit coupling", "program": "dft", "known_error": "In our tests on 11 semiconductors with no atom heavier than tellurium, r²SCAN's split-off energies were typically 5% under the measured ones (in Carrier and Wei, arXiv:cond-mat/0403409), while its gaps are usually too narrow, and its spin splittings have had only one test against measurement (Sakano et al., arXiv:1205.3005)."}, "notes": ["The bands, and so the gap, were made self-consistent with spin–orbit coupling, with no atom moved.", "The crystal has an inversion, which with time reversal keeps every level twofold, so no band's spins are split.", "Coordinates of k are in the reciprocal axes of the conventional cell."], "caution": "The crystal's structure or ground state is in some doubt; see the notes after the results.", "values": {"r²SCAN_gap_without_the_coupling_eV": 0.36, "r²SCAN_gap_with_the_coupling_eV": 0.35, "valence_top_at": "zone-boundary point k = (0, 1, 0)", "conduction_bottom_at": "zone-boundary point k = (0, 1, 0)", "valence_spin_splitting_meV": 0, "valence_spin_splitting_coefficient_α_eV_Å": 0, "conduction_spin_splitting_meV": 0, "conduction_spin_splitting_coefficient_α_eV_Å": 0}, "structure": {"cell": {"a": 6.38, "b": 8.108, "c": 6.297}, "sites": [["Ba", "4c", 0, 0.3605, 0.25], ["Ag", "4a", 0, 0, 0], ["P", "4c", 0, 0.7697, 0.25]], "relaxed_in": "r²SCAN+rVV10", "starting_structure": "a calculated one from the Alexandria database"}, "ground_state": {"method": "r²SCAN+rVV10", "program": "dft", "energy_above_hull_meV_per_atom": 94, "magnetic_order": "none"}, "notes_on_the_results": {"notes": ["Without the coupling, neither edge is a threefold level that lies clear of the other bands, so no split-off energy is given.", "The remaining notes are on the crystal's structure and ground state.", "The crystal lies 94 meV per atom above another structure of this formula, a measured one (COD 7209317) in space group P6_3/mmc.", "In r²SCAN+rVV10, a gap as narrow as this crystal's is often half the real one, or less."]}, "run_times": {"this_property": ["r²SCAN single point, 2 runs (6 atoms): 9 s (60 k-points) and 20 s (216 k-points) on 4 vCPUs (Intel Xeon).", "r²SCAN single point with band energies, 2 runs (6 atoms, 144 k-points): 13 s (bands at 14 k-points) and 46 s (bands at 172 k-points) on 4 vCPUs (Intel Xeon).", "r²SCAN+SOC single point with band energies (6 atoms, 108 k-points, with a search for the band edges over many further k-points): 11 s on 16 vCPUs (Intel Xeon).", "Together these used 8.8 vCPU-minutes."]}}